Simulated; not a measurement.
{"formula": "LiNbO3", "space_group": "R3c", "property": "a dopant's or impurity's charge states, levels and formation energy", "of": {"defect": "Ce on Nb's site"}, "series": ["Guests on Nb's site in LiNbO3 (R3c)", "Ce on Nb's site in different crystals"], "results": {"r²SCAN": {"method": {"name": "r²SCAN supercell at one k-point, searched from several starting structures in PBEsol, corrected for its size, and set against HSE06's band edges, with the energies of the states that are stable or nearly so from a larger supercell of 190 atoms", "program": "VASP 6.6.1 for the supercells and the alignment of the band edges, and our DFT code for the host's permittivities, gap in HSE06 and competing phases, with our own scripts for the search, the relaxations and the size correction", "known_error": "Levels of a 4f shell weren't checked against measurement. In r²SCAN, Eu's lay 1.1 and 2.9 eV nearer the valence band, in two crystals, than an empirical model of spectra puts them. Formation energies were checked only for 8 interstitial 3d metals in Si, and were 0.43 eV (16%) from measured ones on average, and mostly too low.", "formation_energies": "They are VASP's, all raised by 0.54 eV, which is our DFT code's difference from it on single points at a charge of −1, each with its own elements. That is because VASP's PAW files here are lighter. At a charge of +3 the shifted energy still lies about 0.13 eV above our DFT code's. The codes' difference can change with the guest's valence and bonds, so at another charge most of that shift may not apply."}, "values": {"host_band_gap_in_HSE06_eV": 5.03, "stable_charges": [1, -1, -2], "further_charges_may_be_stable": true, "transition_levels": [{"charges": "+1/-1", "above_valence_band_eV": 1.38, "below_conduction_band_eV": 3.65}, {"charges": "-1/-2", "above_valence_band_eV": 4.14, "below_conduction_band_eV": 0.89}], "formation_energy_with_fermi_level_at_valence_band_top_eV": {"+1": 1.42, "-1": 4.18, "-2": 8.31, "-3": 13.37}, "formation_energy_with_fermi_level_in_mid_gap_eV": 1.66, "growth_for_these_energies": {"favours_the_defect": "most", "chemical_potentials_from_elements_at_0_K_eV": {"Ce": -8.97, "Nb": -7.72}, "in_equilibrium_with": ["O₂ gas at 1000 K and 1 bar", "solid Li₃NbO₄ from the Materials Project", "solid CeO₂ from the Materials Project"]}, "unpaired_electrons": {"+1": 0, "-1": 0, "-2": 1}}, "bader_charges": {"method": "Bader's partition of r²SCAN's density in our DFT code, on VASP's structures and spins, in units of e. They are usually much smaller than formal charges.", "by_the_cell's_charge": {"+3": {"guest": 2.4, "atom_that_it_replaces": 2.87, "nearest_neighbours": [{"element": "O", "count": 5, "mean_charge": -1.09, "in_the_perfect_crystal": -1.26}]}, "+1": {"guest": 2.41, "atom_that_it_replaces": 2.87, "nearest_neighbours": [{"element": "O", "count": 6, "mean_charge": -1.14, "in_the_perfect_crystal": -1.26}]}, "−1": {"guest": 2.4, "atom_that_it_replaces": 2.87, "nearest_neighbours": [{"element": "O", "count": 6, "mean_charge": -1.25, "in_the_perfect_crystal": -1.26}]}, "−2": {"guest": 2.23, "atom_that_it_replaces": 2.87, "nearest_neighbours": [{"element": "O", "count": 6, "mean_charge": -1.27, "in_the_perfect_crystal": -1.26}]}}}, "second_code": {"method": "Our DFT code repeated the stable states in r²SCAN as single points on VASP's structures and spins, with its own PAW files and its own energies of the elements. It then searched each for a lower electronic state, with the spin free and the atoms held. The structures, the band edges, any change in a larger supercell and any hydrogen-like estimate are taken from the first calculation, so those aren't checked.", "levels_above_valence_band": {"(+1/−1)": {"VASP_eV": 1.38, "dft_eV": 1.42, "difference_as_percent_of_the_gap": 0.8}, "(−1/−2)": {"VASP_eV": 4.14, "dft_eV": 4.18, "difference_as_percent_of_the_gap": 0.9}}, "formation_energy_from_the_elements_in_mid_gap": {"VASP_eV": -0.13, "dft_eV": 0.41, "difference_as_percent": 418.0}, "search_by_charge": {"+3": "It found no state more than 0.05 eV lower.", "+1": "It found no state more than 0.05 eV lower.", "−1": "It found no state more than 0.05 eV lower.", "−2": "It found no state more than 0.05 eV lower."}}, "g0w0": {"method": "Our DFT code ran G₀W₀ from r²SCAN, without spin–orbit coupling, on the host's own cell, with a k-mesh of 3×3×3, and on the defect's closed shells, with the supercell's 80 sites and one k-point. A closed shell's quasiparticle gives the level with the atoms held, and our own code corrects that for the cell's size, taking its charge as a point. VASP's energy of the relaxation that follows is added where an electron leaves, and subtracted where one arrives. A level that takes several electrons at once is the mean of its steps. These levels weren't converged in the cell's size or checked against measurements, and a d or f level can depend strongly on the functional from which G₀W₀ starts.", "host's_gap_eV": 5.3, "levels": {"(+1/−1)": {"r²SCAN's_level_as_percent_of_HSE06's_gap": 27, "doubt": "Our DFT code warned of this quasiparticle, or it mixes several of r²SCAN's orbitals.", "G₀W₀'s_level_above_its_valence_band_eV": 1.38, "as_percent_of_its_gap": 26, "steps": [{"from_charge": 1, "to_charge": 0, "G₀W₀'s_level_with_the_atoms_held_eV": 4.42, "r²SCAN's_relaxation_energy_eV": 2.44, "change_in_a_larger_supercell_eV": -0.01}, {"from_charge": -1, "to_charge": 0, "G₀W₀'s_level_with_the_atoms_held_eV": 0.37, "r²SCAN's_relaxation_energy_eV": 0.44, "change_in_a_larger_supercell_eV": -0.01}]}, "(−1/−2)": {"r²SCAN's_level_as_percent_of_HSE06's_gap": 82, "G₀W₀'s_level_above_its_valence_band_eV": 4.41, "as_percent_of_its_gap": 83, "steps": [{"from_charge": -1, "to_charge": -2, "G₀W₀'s_level_with_the_atoms_held_eV": 4.96, "r²SCAN's_relaxation_energy_eV": 0.51, "change_in_a_larger_supercell_eV": -0.04}]}}}}, "HSE06": {"method": {"name": "HSE06 supercell at one k-point, with the atoms relaxed from where r²SCAN left them after a search in PBEsol, and also from where the other hybrid did, and corrected for its size, with r²SCAN's changes of energy in a larger supercell of 190 atoms", "program": "Our DFT code, after the semilocal runs in VASP 6.6.1, with our own scripts for the search, the relaxations and the size correction", "known_error": "Levels of a 4f shell weren't checked against measurement. In r²SCAN, Eu's lay 1.1 and 2.9 eV nearer the valence band, in two crystals, than an empirical model of spectra puts them."}, "values": {"host_band_gap_eV": 5.13, "stable_charges": null, "transition_levels": [{"charges": "+1/-1", "above_valence_band_eV": null, "below_conduction_band_eV": null}, {"charges": "-1/-2", "above_valence_band_eV": null, "below_conduction_band_eV": null}]}}, "DD-RSH-CAM": {"method": {"name": "DD-RSH-CAM supercell at one k-point, with the atoms relaxed from where r²SCAN left them after a search in PBEsol, and also from where the other hybrid did, and corrected for its size, with r²SCAN's changes of energy in a larger supercell of 190 atoms", "program": "Our DFT code, after the semilocal runs in VASP 6.6.1, with our own scripts for the search, the relaxations and the size correction", "known_error": "Levels of a 4f shell weren't checked against measurement. In r²SCAN, Eu's lay 1.1 and 2.9 eV nearer the valence band, in two crystals, than an empirical model of spectra puts them."}, "values": {"host_band_gap_eV": 6.19, "stable_charges": null, "transition_levels": [{"charges": "+1/-1", "above_valence_band_eV": null, "below_conduction_band_eV": null}, {"charges": "-1/-2", "above_valence_band_eV": null, "below_conduction_band_eV": null}]}}}, "formation_energy_from_the_elements_in_mid_gap": {"about": "The guest comes from its element at 0 K, and any atom that it replaces returns to its own, so no compound limits their chemical potentials. The Fermi level is in the middle of HSE06's gap, and each method has its own lowest charge there. The elements have r²SCAN's structures and magnetic orders in each method, but for weak moments and moves worth under 0.05 eV, and any change that r²SCAN found in a larger supercell is added in each. Unless it's noted otherwise, the r²SCAN and rev-vdW-DF2 values are VASP's, shifted by our DFT code's difference from it on single points in r²SCAN. The HSE06 value comes from the same code and supercells as its levels, with no dispersion forces. The rev-vdW-DF2 value comes from single points in VASP on r²SCAN's structures and spins, at each charge within 0.5 eV of the lowest in r²SCAN. HSE06's and rev-vdW-DF2's formation energies haven't been checked against measurements. HSE06's value rests on elemental Ce and Nb, and a hybrid is poorly suited to a metal with partly filled d bands. The shift of VASP's values is 0.54 eV upwards.", "r²SCAN": {"program": "VASP, shifted towards our DFT code", "charge": -1, "energy_eV": 0.41}, "HSE06": {"program": "our DFT code", "charge": -1, "energy_eV": -0.11, "by_charge_with_fermi_level_at_valence_band_top_eV": {"−1": 2.45}}, "rev-vdW-DF2": {"program": "VASP, shifted towards our DFT code", "charge": -1, "energy_eV": 0.45}, "agreement": {"on_the_sign": "they disagree", "spread_eV": 0.56, "spread_as_percent_of_the_mean_size": 173}}, "explaining_quantities": {"about": "These are for the first supercell, and the charges that came out stable, except those whose energy is only an estimate. Each functional relaxes from the last one's structure, and stops once it's predicted to gain under 8 meV more (16 in r²SCAN, after its first step), so distances may be a few hundredths of an Å off its own minimum, or still the last one's. One k-point can split bonds that should be equal, by as much as 6% for a soft centre in a narrow gap, and so a splitting of that size doesn't show a real distortion. A guest's move off its site may be false too. Orbitals are Kohn–Sham ones at the supercell's one k-point, which misses the band edges, and count from that functional's own valence-band top with no correction for the cell's charge, so they aren't transition levels. The nearest atoms needn't all be bonded.", "host_band_edges_on_r²SCAN's_structure_with_the_mean_potentials_aligned": {"r²SCAN": {"valence_band_top_eV": 0.0, "conduction_band_bottom_eV": 3.94}, "HSE06": {"valence_band_top_eV": -0.71, "conduction_band_bottom_eV": 4.32}}, "host_static_permittivity_in_r²SCAN_principal_values": [24.3, 39.6, 39.6], "r²SCAN": {"moments_and_shares": "within VASP's atomic spheres", "nearest_atoms_of_the_replaced_atom_Å": {"O": [1.9, 1.9, 1.9, 2.13, 2.13, 2.14]}, "by_charge": {"+3": {"is_settled": false, "nearest_atoms_Å": {"O": [2.12, 2.15, 2.2, 2.35, 2.57]}, "guest_off_its_site_Å": 0.26, "largest_move_of_a_host_atom_Å": 2.04, "the_cell's_moment_μB": 0, "highest_filled_orbital": {"eV": 0.03, "percent_on_the_guest": 9}, "lowest_empty_orbital": {"eV": 2.51, "percent_on_the_guest": 100}}, "+1": {"nearest_atoms_Å": {"O": [2.1, 2.11, 2.23, 2.26, 2.29, 2.42]}, "guest_off_its_site_Å": 0.1, "largest_move_of_a_host_atom_Å": 0.72, "the_cell's_moment_μB": 0, "highest_filled_orbital": {"eV": 0.09, "percent_on_the_guest": 8}, "lowest_empty_orbital": {"eV": 2.62, "percent_on_the_guest": 99}}, "-1": {"nearest_atoms_Å": {"O": [2.13, 2.13, 2.13, 2.29, 2.29, 2.29]}, "guest_off_its_site_Å": 0.04, "largest_move_of_a_host_atom_Å": 0.27, "the_cell's_moment_μB": 0, "highest_filled_orbital": {"eV": 0.19, "percent_on_the_guest": 8}, "lowest_empty_orbital": {"eV": 2.92, "percent_on_the_guest": 99}}, "-2": {"nearest_atoms_Å": {"O": [2.18, 2.19, 2.19, 2.35, 2.35, 2.36]}, "guest_off_its_site_Å": 0.09, "largest_move_of_a_host_atom_Å": 0.34, "the_cell's_moment_μB": 1, "moment_on_the_guest_μB": 0.7, "highest_filled_orbital": {"eV": 3.69, "percent_on_the_guest": 78}, "lowest_empty_orbital": {"eV": 3.72}}}}, "HSE06": {"moments_and_shares": "Hirshfeld's and Voronoi's, in our DFT code", "nearest_atoms_of_the_replaced_atom_Å": {"O": [1.86, 1.87, 1.87, 2.13, 2.13, 2.14]}, "by_charge": {"+3": {"is_settled": false, "nearest_atoms_Å": {"O": [2.06, 2.12, 2.16, 2.16, 2.35, 2.61]}, "guest_off_its_site_Å": 0.26, "largest_move_of_a_host_atom_Å": 2.01, "the_cell's_moment_μB": 0, "highest_filled_orbital": {"eV": 0.08, "percent_on_the_guest": 3}, "lowest_empty_orbital": {"eV": 4.42, "percent_on_the_guest": 88}}, "+1": {"is_settled": false, "nearest_atoms_Å": {"O": [2.09, 2.22, 2.25, 2.27, 2.45]}, "guest_off_its_site_Å": 0.08, "largest_move_of_a_host_atom_Å": 0.75, "the_cell's_moment_μB": 0, "highest_filled_orbital": {"eV": 0.06, "percent_on_the_guest": 5}, "lowest_empty_orbital": {"eV": 4.54, "percent_on_the_guest": 91}}, "-1": {"is_settled": false, "nearest_atoms_Å": {"O": [2.12, 2.12, 2.12, 2.29, 2.29, 2.29]}, "guest_off_its_site_Å": 0.01, "largest_move_of_a_host_atom_Å": 0.27, "the_cell's_moment_μB": 0, "highest_filled_orbital": {"eV": 0.17, "percent_on_the_guest": 5}, "lowest_empty_orbital": {"eV": 4.83, "percent_on_the_guest": 92}}, "-2": {"is_settled": false, "nearest_atoms_Å": {"O": [2.22, 2.22, 2.23, 2.37, 2.38, 2.38]}, "guest_off_its_site_Å": 0.07, "largest_move_of_a_host_atom_Å": 0.41, "the_cell's_moment_μB": 1, "moment_on_the_guest_μB": 0.99, "highest_filled_orbital": {"eV": 3.58, "percent_on_the_guest": 96}, "lowest_empty_orbital": {"eV": 5.15, "percent_on_the_guest": 0}}, "-5": {"is_settled": false, "nearest_atoms_Å": {"O": [2.21, 2.22, 2.23, 2.35, 2.37, 2.38]}, "guest_off_its_site_Å": 0.05, "largest_move_of_a_host_atom_Å": 0.41, "the_cell's_moment_μB": 0, "moment_on_the_guest_μB": 0.99, "highest_filled_orbital": {"eV": 4.25, "percent_on_the_guest": 0}, "lowest_empty_orbital": {"eV": 5.22, "percent_on_the_guest": 0}}}}, "DD-RSH-CAM": {"moments_and_shares": "Hirshfeld's and Voronoi's, in our DFT code", "nearest_atoms_of_the_replaced_atom_Å": {"O": [1.85, 1.86, 1.86, 2.13, 2.13, 2.13]}, "by_charge": {"+3": {"is_settled": false, "nearest_atoms_Å": {"O": [2.07, 2.11, 2.11, 2.18, 2.35, 2.64]}, "guest_off_its_site_Å": 0.26, "largest_move_of_a_host_atom_Å": 2.0, "the_cell's_moment_μB": 0, "highest_filled_orbital": {"eV": 0.06, "percent_on_the_guest": 2}, "lowest_empty_orbital": {"eV": 6.07, "percent_on_the_guest": 2}}, "+1": {"is_settled": false, "nearest_atoms_Å": {"O": [2.09, 2.1, 2.22, 2.24, 2.24, 2.43]}, "guest_off_its_site_Å": 0.08, "largest_move_of_a_host_atom_Å": 0.72, "the_cell's_moment_μB": 0, "highest_filled_orbital": {"eV": 0.02, "percent_on_the_guest": 4}, "lowest_empty_orbital": {"eV": 5.95, "percent_on_the_guest": 1}}, "-1": {"is_settled": false, "nearest_atoms_Å": {"O": [2.11, 2.11, 2.11, 2.28, 2.29, 2.29]}, "guest_off_its_site_Å": 0.0, "largest_move_of_a_host_atom_Å": 0.27, "the_cell's_moment_μB": 0, "highest_filled_orbital": {"eV": 0.13, "percent_on_the_guest": 4}, "lowest_empty_orbital": {"eV": 6.26, "percent_on_the_guest": 0}}, "-2": {"is_settled": false, "nearest_atoms_Å": {"O": [2.22, 2.22, 2.23, 2.37, 2.38, 2.38]}, "guest_off_its_site_Å": 0.06, "largest_move_of_a_host_atom_Å": 0.41, "the_cell's_moment_μB": 1, "moment_on_the_guest_μB": 0.99, "highest_filled_orbital": {"eV": 2.49, "percent_on_the_guest": 95}, "lowest_empty_orbital": {"eV": 6.22, "percent_on_the_guest": 0}}, "-5": {"is_settled": false, "nearest_atoms_Å": {"O": [2.21, 2.22, 2.23, 2.35, 2.38, 2.38]}, "guest_off_its_site_Å": 0.05, "largest_move_of_a_host_atom_Å": 0.42, "the_cell's_moment_μB": 0, "moment_on_the_guest_μB": 0.99, "highest_filled_orbital": {"eV": 4.74, "percent_on_the_guest": 0}, "lowest_empty_orbital": {"eV": 6.32, "percent_on_the_guest": 0}}}}}, "structure": {"host": {"relaxed_in": "r²SCAN", "relaxed_by": "our DFT code", "cell": {"a": 5.138, "c": 13.884}, "sites": [["Li", "6a", 0, 0, 0], ["Nb", "6a", 0, 0, 0.2181], ["O", "18b", 0.0448, 0.3435, 0.2812]], "starting_structure": "a measured one from the Crystallography Open Database"}, "defect_in_r²SCAN": {"supercell_vectors_Å": [[-5.138, -8.899, 0.0], [-10.275, 0.0, 0.0], [-5.138, -2.966, -9.256]], "the_16_nearest_atoms_from_the_guest_by_charge_Å": {"+3, not settled": [["O", -0.93, -1.51, 1.08], ["O", -1.64, -0.1, -1.35], ["O", 1.02, 1.24, -1.43], ["O", 0.98, -1.57, -1.19], ["O", 1.8, 0.04, 1.51], ["O", 0.71, 0.54, 2.41], ["Li", -2.53, -1.63, -0.48], ["Li", 0.26, 0.01, -3.07], ["Li", 0.27, 2.99, -0.96], ["O", -1.64, 2.73, -1.01], ["Li", 2.86, -1.66, -0.6], ["O", 1.52, 2.94, 0.92], ["Li", 0.15, -3.02, 1.83], ["O", -3.37, -0.27, 1.08], ["Nb", -2.47, 1.43, -2.14], ["Li", -2.68, 1.38, 1.96]], "+1": [["O", -1.21, -1.48, 0.88], ["O", -0.86, 1.72, 0.86], ["O", 0.68, -1.42, -1.58], ["O", 0.83, 1.43, -1.54], ["O", -1.75, 0.12, -1.47], ["O", 2.3, -0.2, 0.73], ["Li", -0.04, -0.03, -3.1], ["Li", -0.1, 3.03, -0.69], ["Li", -2.68, -1.5, -0.68], ["Li", 2.59, -1.42, -1.13], ["Li", -0.16, -2.98, 1.6], ["O", 1.74, -2.84, 0.91], ["Li", -2.68, 1.54, 1.61], ["Li", 2.61, 1.61, 1.66], ["O", 1.5, 3.07, 0.84], ["O", 0.71, -1.55, 3.15]], "-1": [["O", -1.12, -1.59, 0.88], ["O", 1.93, -0.17, 0.88], ["O", -0.82, 1.76, 0.88], ["O", 0.89, 1.41, -1.56], ["O", 0.78, -1.49, -1.56], ["O", -1.68, 0.07, -1.56], ["Li", 0.0, 0.0, -3.06], ["Li", -0.03, 3.0, -0.72], ["Li", -2.58, -1.53, -0.73], ["Li", 2.62, -1.49, -0.72], ["Li", 2.61, 1.5, 1.61], ["Li", -0.02, -3.01, 1.61], ["Li", -2.61, 1.52, 1.61], ["O", 1.85, -2.89, 0.84], ["O", 1.57, 3.06, 0.84], ["O", -3.45, -0.16, 0.85]], "-2": [["O", -0.86, 1.82, 0.84], ["O", 2.01, -0.17, 0.85], ["O", -1.16, -1.66, 0.83], ["O", 0.9, 1.42, -1.63], ["O", -1.69, 0.05, -1.63], ["O", 0.79, -1.51, -1.63], ["Li", 0.01, 0.0, -3.08], ["Li", -0.04, 2.98, -0.79], ["Li", -2.56, -1.55, -0.79], ["Li", 2.62, -1.5, -0.77], ["Li", -2.62, 1.52, 1.54], ["Li", 2.63, 1.5, 1.56], ["Li", -0.02, -3.04, 1.55], ["O", 1.58, 3.04, 0.79], ["O", 1.86, -2.89, 0.79], ["O", -3.44, -0.16, 0.81]]}}}, "notes": {"on all the methods": ["Charges from +3 to −5 were calculated, in a supercell of 80 atoms whose images lie 10.3 Å apart. There, at one mean-value k-point, away from Γ, VASP relaxed 132 defect structures with PBEsol, and then, with r²SCAN, the best at each charge that the defect held. A relaxation stops, often at its first step in the second functional, once it is predicted to gain under 4 meV more in the first or 8 meV in the second (16 after its first step), and that gain is counted. One that runs out of steps may have up to 50 meV left. The size correction (after Kumagai and Oba) uses a static permittivity of 24 to 40 by axis. Of the structures in PBEsol, 72 began from random distortions, at charges of +3, +2, +1, 0, −1, −2, −3 and −5, and 23 of these came to no usable end. Where PBEsol left other forms near the best there, the lowest few were relaxed in r²SCAN too. That stage, with its finds carried to nearby charges, lowered the first supercell's own state by 0.72 eV at +1. Since the first supercell's size can decide between close structures, one more of them, at a charge of +3, was relaxed in r²SCAN in a larger one too. No clearly lower state came of that. Afterwards the best structure was relaxed again in r²SCAN with another net moment: 2 μB at −5. Such starting structures were picked by the spins that a hybrid or a second code had found in a first pass, by close d orbitals, or by the next charge's new spin. That gave no clearly lower state that is counted. With 2 μB at −5 it ended 0.57 eV lower in the first supercell, but that state couldn't be counted, so r²SCAN's energy at that charge isn't settled.", "This Ce has no valence electron left to give once the defect's charge is −1, so at +1 and +3 the further holes are on the host's atoms.", "Only the nearest neighbours are listed, so longer bonds may be left out.", "Every value leaves out spin–orbit coupling, which in r²SCAN narrows the host's gap by 0.04 eV (1%).", "The host was relaxed with its symmetry kept. On a coarser k-mesh that both codes took, VASP's gap with the supercell's PAW files differs from our DFT code's in HSE06 by −0.108 eV (−2.2%), and in DD-RSH-CAM by −0.125 eV (−2.1%). The conduction-band bottom is set by our DFT code's gap, so depths below it from VASP's cells would change by as much against VASP's own.", "DD-RSH-CAM's share of exact exchange comes from the electronic permittivity in r²SCAN, and wasn't made self-consistent. Fitted to the screening in the random-phase approximation on r²SCAN's bands, its inverse range is 1.40 Å⁻¹.", "The search can still miss a lower structure. In 91 settled defects of a random sample, twelve further random starting structures at each charge that they held lowered the least energy at some Fermi level by over 0.1 eV in 11, in r²SCAN's first supercell. The median of those falls was 0.4 eV (17% of the gap), and the largest 1.9 eV. Counting unstable charges too, 27 of 424 states fell by over 0.1 eV. This record's values include no such further random structures.", "To scale any error here, 0.1 eV is 2% of this crystal's gap in HSE06. The tests and other runs of ours that the methods' notes cite mostly used earlier builds of the programs."], "on r²SCAN": ["Aligned by the mean electrostatic potential, HSE06's valence-band top lies 0.71 eV below r²SCAN's, and its conduction-band bottom 0.38 eV above r²SCAN's, whose gap is 3.94 eV with the supercell's settings. Unless it is said below, a deep level stays put while those edges move, so its depth changes by that edge's shift.", "With r²SCAN, VASP also relaxed the states that are stable or nearly so in a larger supercell, of 190 atoms whose images lie 13.7 Å apart, and corrected them likewise. That changed their energies by +0.10 eV at +3, +0.04 eV at +2, 0.00 eV at +1, −0.01 eV at 0, +0.03 eV at 0 with the hole trapped, −0.02 eV at −1 and −0.07 eV at −2. The results include those changes, while the structures and the relaxation that follows a capture are the first cell's. Any other charge takes the change of the nearest one that was repeated without a trapped carrier. Counting from the valence-band top, the first cell alone gave (+3/+1) at 1.06 eV; (+1/−1) at 1.39 eV; (−1/−2) at 4.18 eV. Not all of that is settled.", "Where one more hole or electron leaves the structure and the other spins much as they were, the number of such carriers that are taken to move with their band edge grows by at most one, and beyond the stable charges it doesn't fall. ", "The level (+1/−1) takes more than one electron at once (negative U), and there the charge 0 lies 0.35 eV higher with its hole self-trapped (and its self-interaction taken out).", "At a charge of −1, it has 6 O at 2.13 to 2.29 Å, where Nb had 6 O at 1.88 to 2.14 Å. At a charge of −2, with one unpaired electron and 64% of the atoms' spin on one Ce, it has 6 O at 2.18 to 2.36 Å, where Nb had 6 O at 1.88 to 2.14 Å. At a charge of +1, it has 6 O at 2.10 to 2.42 Å, where Nb had 6 O at 1.88 to 2.14 Å, and 2 O atoms have moved 0.6 to 0.7 Å off their sites, and two O have formed a bond of 1.50 Å.", "The following capture's numbers are only for information, and aren't settled, since one of its two states is never stable. At a charge of 0 the defect can capture an electron from the conduction-band bottom, which frees 4.00 eV. The atoms then move, by 2.2 amu^½ Å in mass-weighted distance, and give 1.20 eV to phonons, so the emission peaks at 2.81 eV. Of that relaxation, 0.37 eV is the correction for the cell's size, mostly for the ions' polarisation beyond it. The motion and its forces are only those within the cell. By the forces that set off that motion, the phonons' mean energy is 65 meV, and so the Huang–Rhys factor is 18. That makes the band 0.66 eV wide at half its height in the cold, and 0.71 eV at 300 K. The two states' parabolas cross 1.6 eV up, which is the classical barrier to capture without light. Any error in HSE06's gap passes into these energies. This capture is at the level (0/−1), 1.03 eV above the valence-band top and 4.00 eV below the conduction-band bottom. That isn't among the levels above, since the state at a charge of 0 misses being stable by 0.35 eV where it comes nearest. In that state the hole traps itself. It is shared by two O, which close from 2.59 to 2.28 Å and hold 43% and 29% of its orbital.", "Where Ce has a partly filled d or f shell, its levels are less sure, since r²SCAN misplaces such a shell. Spin–orbit coupling is left out, though it is strong in the f shell of Ce.", "At a charge of +3, some of the holes are in a bond between the host's own O atoms. In r²SCAN the lowest such bond that we found in the perfect crystal, calculated likewise, has its own level (+2/0) 0.97 eV above the valence-band top. The defect's state in r²SCAN lies only 0.09 eV lower than it would with such holes in such bonds far away, so they are taken as the host's, and that method counts no charge from +3 up. Whether a charge more positive than +1 is stable isn't known, since that turns on an energy that this method can't give.", "These numbers aren't settled, and are only for information. With the Fermi level at the valence-band top, the formation energy came out at −0.60 eV at a charge of +3, 0.80 eV at +2 and 23.89 eV at −5. Counted from the valence-band top, the runs put the level (+3/+1) at 1.01 eV.", "With the Fermi level at the valence-band top, the formation energy is 3.15 eV at a charge of 0. By these runs that charge is never stable.", "O₂ is taken as no richer than at 1000 K and 1 bar, and all else is at 0 K. With the Fermi level less than 0.87 eV below the conduction-band bottom its energy is below zero, so it would form until it had pushed the Fermi level back.", "At a charge of −3, where it isn't stable, the last carriers may be the band's own, which only so small a cell holds near the defect. In such a compound of Nb, HSE06's gap may be too wide as well as too narrow, and the levels' depths err with it. The edges' error also passes into the formation energies of charged states, and of those with a shallow or localised carrier.", "The chemical potentials rest on energies at 0 K in r²SCAN, by our DFT code, of the elements, the host and any competing phases, each relaxed within its symmetry and searched for lower magnetic states in small cells. Those phases were picked from lists of known and predicted crystals by earlier calculations and learned potentials' estimates, so one may have been missed. Unmeasured cells that seem to be only the host with a little of the guest weren't counted."], "on HSE06": ["Our DFT code then relaxed the perfect cell and eleven of the defect's structures in HSE06, on the same lattice. The perfect cell's atoms moved by up to 0.06 Å, which gained 0.96 eV, and the defect's structures were given the same moves beforehand. The valence-band top and the gap of 5.13 eV are HSE06's by our DFT code for the crystal's own cell, whose atoms were relaxed likewise, but on a k-mesh and with its symmetry kept. That widened the gap by 0.10 eV.", "A charge of −5 isn't counted, since its last carriers may belong to the host, and stay near the defect only in so small a cell. But it may be a real state of the defect.", "At a charge of +3, some of the holes are in a bond between the host's own O atoms. In HSE06 the lowest such bond that we found in the perfect crystal, calculated likewise, has its own level (+2/0) 1.07 eV above the valence-band top. The defect's state in HSE06 lies only 0.10 eV lower than it would with such holes in such bonds far away, so they are taken as the host's, and that method counts no charge from +3 up. Whether a charge more positive than +1 is stable isn't known.", "At each structure's end our DFT code searched for a lower electronic state, with the net spin free. The atoms were held in that search, so it can miss a state that is lower only once they have moved. At a charge of −5 the state that counts is that search's, with opposed moments and no net spin, and lies 0.93 eV below the state with no net spin from which the search began, which is part of its gain on relaxing.", "At a charge of 0 the defect was also relaxed from the structure and spin that it has in DD-RSH-CAM, which gave no clearly lower state that it holds tightly. At a charge of −5 the defect was also relaxed from the structure and spin that it has in DD-RSH-CAM, which gave no clearly lower state that it holds tightly.", "With r²SCAN, VASP also relaxed the states that are stable or nearly so in a larger supercell, of 190 atoms whose images lie 13.7 Å apart, and corrected them likewise. That changed their energies by +0.10 eV at +3, +0.04 eV at +2, 0.00 eV at +1, +0.03 eV at 0, −0.02 eV at −1 and −0.07 eV at −2. HSE06 wasn't run in that cell, and its energies at those charges are given the same changes. Any other charge takes the change of the nearest one that was repeated without a trapped carrier. Where its own hole is spread and not trapped, that state takes the change of the one without it.", "As the Fermi level rises through the gap, the defect's charge seems to go from +3 to +1, then −1, then −2, then −5. (+3/+1) isn't settled, and came out 1.12 eV above the valence-band top and 4.01 eV below the conduction-band bottom. It takes more than one electron at once (negative U), and there the charge +2 lies 0.43 eV higher. (+1/−1) isn't settled, and came out 1.52 eV above the valence-band top and 3.61 eV below the conduction-band bottom. It takes more than one electron at once (negative U), and there the charge 0 lies 0.55 eV higher. (−1/−2) isn't settled, and came out 3.98 eV above the valence-band top and 1.15 eV below the conduction-band bottom. (−2/−5) isn't settled: at a charge of −4, its hole might trap itself in so polar a crystal, and no distortion that would trap it was calculated. Whatever that state's energy, the charges −3 and −5 cross 4.59 eV above the valence-band top and 0.54 eV below the conduction-band bottom. The charge of −2 may not be stable at all, since the state at a charge of −4 may lie lower.", "Counting from the valence-band top, the study from r²SCAN's energies, in HSE06's gap of 5.03 eV on r²SCAN's structure, has (+3/+1) at 1.01 eV; (+1/−1) at 1.38 eV; (−1/−2) at 4.14 eV. Not all of that study's levels are settled.", "At a charge of −1, it has 6 O at 2.12 to 2.29 Å, where Nb had 6 O at 1.84 to 2.14 Å. At a charge of −2, with one unpaired electron and 98% of the atoms' spin on one Ce, it has 6 O at 2.22 to 2.38 Å, where Nb had 6 O at 1.84 to 2.14 Å. At a charge of +3, it has 5 O at 2.06 to 2.35 Å, where Nb had 6 O at 1.84 to 2.14 Å (of which 1 O is now 2.61 Å away), and lies 0.3 Å off the site, and one O atom has moved 2.0 Å off its site, and two O have formed a bond of 1.40 Å. At a charge of −5, it has 6 O at 2.21 to 2.38 Å, where Nb had 6 O at 1.84 to 2.14 Å.", "The defect's own relaxation in HSE06 gained 0.20 eV at +3, 0.29 eV at +2, 0.08 eV at +1, 0.41 eV at 0, 0.03 eV at −1, 0.29 eV at −2, 0.09 eV at −3 and 1.03 eV at −5.", "Where Ce has a partly filled d or f shell, its levels are less sure, since its starting structures and spins come from semilocal functionals, and a hybrid too can misplace such a shell. Spin–orbit coupling is left out, though it is strong in the f shell of Ce. At a charge of −5 the correction for the cell's size is 0.2 eV. It takes the charge as a point, and hasn't been tested here at so high a charge, so what rests on that state is less sure than usual.", "These further numbers aren't settled. By HSE06's own states, at +3, +2, +1, 0, −1, −2, −3 and −5, (−2/−5) lies 0.23 eV below the conduction-band bottom.", "In such a compound of Nb, HSE06's gap may be too wide as well as too narrow, and the levels' depths err with it."], "on DD-RSH-CAM": ["Our DFT code then relaxed the perfect cell and ten of the defect's structures in DD-RSH-CAM, on the same lattice. The perfect cell's atoms moved by up to 0.08 Å, which gained 1.75 eV, and the defect's structures were given the same moves beforehand. The valence-band top and the gap of 6.19 eV are DD-RSH-CAM's by our DFT code for the crystal's own cell, whose atoms were relaxed likewise, but on a k-mesh and with its symmetry kept. That widened the gap by 0.16 eV. DD-RSH-CAM's share of exact exchange falls from 100% at short range to 20% at long range, which is the inverse of the crystal's electronic permittivity, and is half way between at 0.3 Å. Where a band edge is made of d levels whose shell isn't full, DD-RSH-CAM's gap can be far too wide: by 1 to 3 eV in the monoxides from MnO to NiO (Liu et al., 2020, J. Phys.: Condens. Matter 32, 015502). In our tests it is 0.7 eV too wide in TiO₂, whose shell is empty, and in LiCoO₂, whose cobalt has no moment, it is 6.5 eV where HSE06 gives 4.2.", "A charge of −5 isn't counted, since its last carriers may belong to the host, and stay near the defect only in so small a cell. But it may be a real state of the defect.", "At a charge of +3, some of the holes are in a bond between the host's own O atoms. In DD-RSH-CAM the lowest such bond that we found in the perfect crystal, calculated likewise, has its own level (+2/0) 1.80 eV above the valence-band top. The defect's state in DD-RSH-CAM lies only 0.11 eV lower than it would with such holes in such bonds far away, so they are taken as the host's, and that method counts no charge from +3 up. Whether a charge more positive than +1 is stable isn't known.", "At each structure's end our DFT code searched for a lower electronic state, with the net spin free. The atoms were held in that search, so it can miss a state that is lower only once they have moved. For the states that count it found none more than 0.03 eV lower.", "At a charge of −5 the defect was also relaxed from the structure and spin that it has in HSE06, which gave the state that counts, whose gain on relaxing is from there.", "With r²SCAN, VASP also relaxed the states that are stable or nearly so in a larger supercell, of 190 atoms whose images lie 13.7 Å apart, and corrected them likewise. That changed their energies by +0.10 eV at +3, +0.04 eV at +2, 0.00 eV at +1, +0.03 eV at 0, −0.02 eV at −1 and −0.07 eV at −2. DD-RSH-CAM wasn't run in that cell, and its energies at those charges are given the same changes. Any other charge takes the change of the nearest one that was repeated without a trapped carrier. Where its own hole is spread and not trapped, that state takes the change of the one without it.", "As the Fermi level rises through the gap, the defect's charge seems to go from +3 to +1, then −1, then −2, then −5. (+3/+1) isn't settled, and came out 1.85 eV above the valence-band top and 4.34 eV below the conduction-band bottom. It takes more than one electron at once (negative U), and there the charge +2 lies 0.36 eV higher. (+1/−1) isn't settled, and came out 2.25 eV above the valence-band top and 3.94 eV below the conduction-band bottom. It takes more than one electron at once (negative U), and there the charge 0 lies 0.44 eV higher. (−1/−2) isn't settled, and came out 4.80 eV above the valence-band top and 1.39 eV below the conduction-band bottom. (−2/−5) isn't settled: at a charge of −4, its hole might trap itself in so polar a crystal, and no distortion that would trap it was calculated. Whatever that state's energy, the charges −3 and −5 cross 5.31 eV above the valence-band top and 0.88 eV below the conduction-band bottom. The charge of −2 may not be stable at all, since the state at a charge of −4 may lie lower.", "Counting from the valence-band top, the study from r²SCAN's energies, in HSE06's gap of 5.0 eV, has (+3/+1) at 1.01 eV; (+1/−1) at 1.38 eV; (−1/−2) at 4.14 eV. That puts (+3/+1) 4.02 eV, (+1/−1) 3.65 eV and (−1/−2) 0.89 eV below HSE06's conduction-band bottom. Not all of that study's levels are settled.", "At a charge of −1, it has 6 O at 2.11 to 2.29 Å, where Nb had 6 O at 1.83 to 2.13 Å. At a charge of −2, with one unpaired electron and 98% of the atoms' spin on one Ce, it has 6 O at 2.22 to 2.38 Å, where Nb had 6 O at 1.83 to 2.13 Å. At a charge of +1, it has 6 O at 2.09 to 2.43 Å, where Nb had 6 O at 1.83 to 2.13 Å, and 2 O atoms have moved 0.7 Å off their sites, and two O have formed a bond of 1.43 Å. At a charge of +3, it has 5 O at 2.07 to 2.35 Å, where Nb had 6 O at 1.83 to 2.13 Å (of which 1 O is now 2.64 Å away), and lies 0.3 Å off the site, and one O atom has moved 2.0 Å off its site, and two O have formed a bond of 1.39 Å. At a charge of −5, it has 6 O at 2.21 to 2.38 Å, where Nb had 6 O at 1.83 to 2.13 Å.", "The defect's own relaxation in DD-RSH-CAM gained 0.44 eV at +3, 0.51 eV at +2, 0.17 eV at +1, 0.65 eV at 0, 0.06 eV at −1, 0.41 eV at −2, 0.14 eV at −3 and 0.03 eV at −5.", "The following capture's numbers are only for information, and aren't settled, since one of its two states isn't counted as stable. At a charge of 0 the defect can capture an electron from the conduction-band bottom, which frees 4.38 eV. The atoms then move, by 3.0 amu^½ Å in mass-weighted distance, and give 1.69 eV to phonons, so the emission peaks at 2.70 eV. Of that relaxation, 0.40 eV is the correction for the cell's size, mostly for the ions' polarisation beyond it. The motion and its forces are only those within the cell. By the forces that set off that motion, the phonons' mean energy is 59 meV, and so the Huang–Rhys factor is 29. That makes the band 0.74 eV wide at half its height in the cold, and 0.82 eV at 300 K. The two states' parabolas cross 1.1 eV up, which is the classical barrier to capture without light. Any error in DD-RSH-CAM's gap passes into these energies. This capture is at the level (0/−1), 1.81 eV above the valence-band top and 4.38 eV below the conduction-band bottom. That isn't among the levels above, since the state at a charge of 0 misses being stable by 0.44 eV where it comes nearest. In that state, with one unpaired electron and 82% of the atoms' spin on one O, it has 6 O at 2.09 to 2.31 Å, where Nb had 6 O at 1.83 to 2.13 Å.", "Where Ce has a partly filled d or f shell, its levels are less sure, since its starting structures and spins come from semilocal functionals, and a hybrid too can misplace such a shell. Spin–orbit coupling is left out, though it is strong in the f shell of Ce. At a charge of −5 the correction for the cell's size is 0.1 eV. It takes the charge as a point, and hasn't been tested here at so high a charge, so what rests on that state is less sure than usual.", "These further numbers aren't settled. By DD-RSH-CAM's own states, at +3, +2, +1, 0, −1, −2, −3 and −5, (−2/−5) lies 0.58 eV below the conduction-band bottom."]}, "run_times": ["HSE06 single point, with a search for lower states, in our DFT code (80 atoms): 359 s on 8 vCPUs (AMD EPYC).", "HSE06 relaxation, with a search for lower states, in our DFT code, 12 runs (80 atoms): 281 to 6,040 s each on 8 vCPUs (AMD EPYC, Intel Xeon).", "HSE06 band edges of the host in our DFT code (10 atoms): 14 s on 16 vCPUs (AMD EPYC).", "HSE06 relaxation of the host's own cell in our DFT code (10 atoms): 31 s on 8 vCPUs (AMD EPYC).", "HSE06 band edges of the host in our DFT code (10 atoms): 104 s on 8 vCPUs (Intel Xeon).", "DD-RSH-CAM single point, with a search for lower states, in our DFT code, 2 runs (80 atoms): 289 to 384 s each on 8 vCPUs (AMD EPYC).", "DD-RSH-CAM relaxation, with a search for lower states, in our DFT code, 12 runs (80 atoms): 386 to 6,798 s each on 8 vCPUs (AMD EPYC, Intel Xeon).", "DD-RSH-CAM band edges of the host in our DFT code (10 atoms): 30 s on 16 vCPUs (AMD EPYC).", "DD-RSH-CAM relaxation of the host's own cell in our DFT code (10 atoms): 57 s on 8 vCPUs (AMD EPYC).", "DD-RSH-CAM band edges of the host in our DFT code (10 atoms): 84 s on 8 vCPUs (Intel Xeon).", "HSE06 single point of a reference in our DFT code, 2 runs (1 atoms): 20 to 25 s each on 8 vCPUs (AMD EPYC).", "r²SCAN single point, with a search for lower states, in our DFT code, 5 runs (80 atoms): 29 to 253 s each on 8 vCPUs (AMD EPYC, Intel Xeon).", "r²SCAN single point of a reference in our DFT code, 2 runs (1 atoms): 3 to 5 s each on 8 vCPUs (AMD EPYC).", "G₀W₀ of the host in our DFT code (10 atoms): 11 s on 16 vCPUs (AMD EPYC).", "G₀W₀ of a doped supercell in our DFT code, 3 runs (80 atoms): 58 to 104 s each on 16 vCPUs (AMD EPYC, Intel Xeon)."]}